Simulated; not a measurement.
{"formula": "CdCr2S4", "space_group": "Fd-3m", "property": "sound speeds, the Debye temperature, and rough estimates of the thermal conductivity", "method": {"name": "Christoffel's equation for sound, starting from the crystal as relaxed in rev-vdW-DF2", "program": "VASP 6.6.1", "run_in": "rev-vdW-DF2", "by_quantity": ["Debye temperature, longitudinal speed of sound, transverse speed of sound: rev-vdW-DF2, from the elastic constants"], "in_general": "The elastic constants, from strained cells in the ground state's own method, give the speeds and the Debye temperature. Cahill's model gives the conductivity of a glass, and Slack's formula a rough one for the crystal, with no scattering calculated and the anharmonicity guessed from Poisson's ratio. In our test on 51 measured crystals, with r²SCAN's elastic constants, Slack's was typically off by a factor of 2.6, either way. The ground state's own program gives the stresses. Our own scripts fit the elastic constants to them, and apply the published formulas."}, "structure": {"origin_choice": 2, "cell": {"a": 10.246}, "sites": [["Cd", "8a", 0.125, 0.125, 0.125], ["Cr", "16d", 0.5, 0.5, 0.5], ["S", "32e", 0.2657, 0.2657, 0.2657]], "relaxed_in": "rev-vdW-DF2", "starting_structure": "a measured one from the Crystallography Open Database"}, "values": {"longitudinal_sound_speed_of_a_polycrystal_in_km/s": 5.48, "shear_sound_speed_of_a_polycrystal_in_km/s": 2.69, "Debye_mean_of_the_sound_speeds_in_km/s": 2.99, "highest_sound_speed_in_any_direction_in_km/s": 5.77, "lowest_sound_speed_in_any_direction_in_km/s": 2.16, "acoustic_impedance_of_a_polycrystal_in_MRayl": 23.3, "Debye_temperature_from_the_elastic_constants_in_K": 333, "least_lattice_thermal_conductivity_at_300_K_by_Cahill's_model_in_W/(m_K)": 0.76, "lattice_thermal_conductivity_at_300_K_by_Slack's_formula_in_W/(m_K)": 2.0}, "notes_on_the_results": {"notes": ["Sound, from the elastic constants by VASP's rev-vdW-DF2: in a polycrystal 5.48 km/s lengthwise and 2.69 in shear, from a bulk modulus of 86.9 GPa, a shear modulus of 30.7 GPa and a density of 4.26 g/cm³. Its acoustic impedance is 23.3 MRayl.", "The three waves' speeds in km/s are 5.16, 3.10 and 3.10 along a. Over all directions they range from 2.16 to 5.77.", "Debye temperature: 333 K, from a mean speed of 2.99 km/s, which is over the single crystal's directions and weights the slowest waves most.", "Cahill's model gives 0.76 W/(m K) at 300 K for the conductivity that its lattice would have as a glass, which is roughly the least that it could have.", "Slack's formula gives 2 W/(m K) at 300 K, for 14 atoms in the primitive cell and a Grüneisen parameter of 2.07, which is only guessed from Poisson's ratio, 0.34. No scattering of phonons was calculated."]}, "run_times": {"this_calculation": ["The learned potential PET-OMat, finite-difference Hessian to precondition DFT's relaxation, 3 runs (14 atoms): 9 s each on 4 vCPUs (AMD EPYC), summing to 27 s.", "VASP, rev-vdW-DF2 relaxation in a fixed cell for the elastic constants, 3 runs (14 atoms, 8×8×8 k-mesh, spin-polarised): from 6.3 min (1 step) to 28 min (3 steps) on 16 vCPUs (AMD EPYC), summing to 53 min.", "Together these used 14 vCPU-hours."]}}